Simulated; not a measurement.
{"title": "H• breaking the last Si–Si back bond of (*Si)SiH₃, on Si₀.₅Ge₀.₅(100)-(2×1), with one H on each dimer atom (after 2 H₂), at site 6", "sort": "a radical's attack on the last back bond", "process": "chemical etching, by neutral molecules or atoms in a vacuum, with no ions, light or solvent", "equation": "(*Si)SiH₃ + H(g) → *Si• + SiH₄(g)", "notation": "A star marks an atom that is bound to the rest of the solid, a dot a dangling bond, and (g) one molecule or atom in the gas.", "surface": "Si₀.₅Ge₀.₅(100)-(2×1), with one H on each dimer atom. The surface had already been through (*GeH)(*Si)₂SiH + H₂(g) → (*Si)₂SiH₂ + *GeH₂. Then came (*Si)₂SiH₂ + H₂(g) → (*Si)SiH₃ + *SiH. Each earlier step gave the lowest such product that a search found, whatever its barrier.", "molecules": ["H, hydrogen atom"], "series": [{"series": "A radical breaks one of a surface atom's bonds (the etchant: H; the atom's end groups: H₃; the atom's bonds to the solid: 1; the atom that the radical attacks: the reacting one; the earlier steps: 2 × H₂; the kind of bond: one to the solid)", "what_changes": "the surface and its site", "here": "Si₀.₅Ge₀.₅(100)-(2×1), with one H on each dimer atom; site 6; (*Si)SiH₃; bond to *Si (a back bond)"}, {"series": "A radical breaks one of a surface atom's bonds (the etchant: H; the surface: Si₀.₅Ge₀.₅(100)-(2×1), with one H on each dimer atom; the site: 6; the atom's end groups at first: H; the atom that the radical attacks: the reacting one; the kind of bond: one to the solid; the earlier steps' gas: H₂)", "what_changes": "the number of earlier steps on that atom, and where an atom has unlike bonds the one that breaks", "here": "2, (*Si)SiH₃, bond to *Si (a back bond)"}], "method": {"slab": "The slab was cut from the bulk crystal, with 7 atomic layers and an H-capped back. The lowest 2 layers and their H are held. For this record DFT relaxed all but the 32 held atoms of the slab's 84 (Ge₂₈Si₂₈H₂₈), in a periodic cell of 11.07 by 11.07 Å at 90° (1.22 nm²) that is 25 Å high. The cell's sides and the held atoms' places were set beforehand, with our DFT code, another plane-wave PAW code.", "dft": "Plane-wave PAW DFT in VASP 6.6.1, with a cutoff of 500 eV, a 2×2 mesh of k-points shifted from Γ by 0.5 and 0.5 of a step, Gaussian smearing of 0.01 eV and a dipole correction. Each gas is one molecule in a box, at the same cutoff. The PAW datasets are VASP's Ge_GW, H_GW and Si, whose projectors are applied in real space on slabs. Structures were converged on r²SCAN+rVV10's own forces, to 0.03 eV/Å unless a doubt says otherwise, by our optimiser, in which a learned potential only chooses the next point. Each energy is then a single point from a fresh start, with its total moment held at a whole number. Where a closed shell on a slab had orbitals that polarise easily, or a narrow gap, a start with opposed moments was tried too, and a triplet if that won, if the gap was narrow or, in r²SCAN+rVV10, if one atom had filled and empty levels close together. A molecule with a small gap was tried at other total moments. Other methods began from r²SCAN+rVV10's moments, and on a slab kept an open shell's total. The lowest state is given, and that search can miss a lower one. The values in HSE06-D3(BJ), rev-vdW-DF2 and RPBE are such single points on r²SCAN+rVV10's structures, and not those methods' own minima or saddles. RPBE has no dispersion term, so can put a state that dispersion binds, as it does a large adsorbed molecule, far too high. Short launches in RPBE start each run, seed its spins, and print the charges of r²SCAN+rVV10's orbitals, which they then hold still. Their energies and forces, of which VASP can warn, aren't used. HSE06's exact exchange is on VASP's coarser grid (PRECFOCK = Fast), which by an estimate puts about 1% of such cases off by 0.02 to 0.05 eV, or over 10% of a small value.", "search": "Paths were searched with the potential PET-MAD (PET-MAD-S 1.6, learned from r²SCAN without spin), with D3(BJ) added. From 1 choice of reacting atoms it relaxed 80 poses with the bonds half made, tried to climb from 3 of them to saddles, and drove the bonds from 10 other starts, and found 10 paths, repeats included. One of the lowest paths was then tried in DFT. A lower path, or another reaction altogether, may exist. Any barrier between the gas and the path's start wasn't searched for in DFT. Beside those counts, a second search from 24 new starts, with another learned potential, offered DFT one further path. Paths that begin after some other reaction were refused. The lowest product was also sought by a second search, from new starts.", "zero_point_terms": "They are harmonic, from the vibrations of 10 atoms at and around the reacting bonds, with all the others held. DFT's are from central differences of 0.03 Å, which soften the turning of an X–H, so that a free H₂'s or HF's reads up to about 200i cm⁻¹. "}, "known_errors": ["For five abstractions of H from silanes and germane by H or Br atoms in the gas, whose measured activation energies are 0.03 to 0.22 eV, r²SCAN+rVV10 and HSE06-D3(BJ) gave no barrier, and CCSD(T) on r²SCAN+rVV10's paths was 67% too low, so all missed our mark. The highest step of one atom's removal didn't predict the measured activation energies of eight whole etches of Si and SiO₂, and missed our mark. Three of those, all by halogens or their atoms, had a stage for which no path to a stable product was found, and the other five were off by 0.8 eV on average (about 80%). These checks, and any counts of repeated searches, are from calculations in our DFT code, another code. The quickest 26 of 28 steps that were searched afresh in both codes had the same sort of outcome, though in one a search found only a part of the path. Their r²SCAN+rVV10 barriers and other energies differed by a mean 0.018 eV (under 2%), and by at most 0.05 eV but for two reaction energies (0.13 and 0.28 eV), whose searches probably found different products. The other 2 weren't compared.", "In a random 44 steps with a whole barrier, a harder search from another seed moved that by a mean 0.04 eV (3%), and lowered no highest saddle by over 0.05 eV, but in two it found only a barrier 0.3 or 0.5 eV (5 or 48%) higher. Of eight with a partial or stray path, it lowered one by 1.05 eV (75% of those barriers' mean). Of 11 with no barrier, it gave a saddle in one. ", "Energies are electronic ones, extrapolated to no smearing, with no zero-point, thermal or entropy terms and no spin–orbit coupling. They hold for this slab and coverage, and the slab's size wasn't varied for this case.", "A surface that earlier steps prepared may not be in its lowest form. ", "The earlier steps leave the group in a pit, where its neighbours' new atoms can press on it, and its leaving relieves that strain. "], "doubts": ["Semilocal DFT spreads an unpaired electron too widely, which usually lowers a radical's barriers, and can remove them.", "The alloy is one random arrangement, with each layer half Ge and every dimer Si–Ge, whereas Ge gathers at a real face."], "reacting_bonds": {"mechanism_searched": "The radical binds to the reacting Si atom, and the bond parts. An attack on the bond's other atom is another step.", "site_and_mechanism": "directly", "bonds_to_form": ["Si55–H85"], "bonds_to_break": ["Si55–Si47"]}, "outcome": "No barrier was found along this path. DFT followed it downhill to the reacted state. It starts 0.04 eV below the reactants apart, with the gas's nearest atom 2.6 Å from one of the surface's. The step's largest rise is from the path's end to the products apart.", "values": [{"quantity": "barrier from the path's start to its end", "definition": "No saddle was found, in r²SCAN+rVV10. The other methods didn't test that.", "eV": {"r²SCAN+rVV10": 0.0}}, {"quantity": "largest rise", "definition": "Each method's own largest rise from one state to a later one, between the reactants and the products, among the states that it calculated. In r²SCAN+rVV10 it's from the path's end to the products apart.", "eV": {"r²SCAN+rVV10": 0.25, "HSE06-D3(BJ)": 0.37, "rev-vdW-DF2": 0.29, "RPBE": 0.0}, "agreement": "The slab's 3 methods with dispersion span 0.12 eV, or 48% of r²SCAN+rVV10's value.", "zero_point_term_to_add_eV": {"r²SCAN+rVV10": -0.03}}, {"quantity": "reaction energy", "definition": "The energy of the products apart less that of the reactants apart. It's negative where the step releases energy. The surface after was relaxed from this path's end, and may not be in its lowest form.", "eV": {"r²SCAN+rVV10": -1.32, "HSE06-D3(BJ)": -1.09, "rev-vdW-DF2": -1.38, "RPBE": -1.86}, "agreement": "The slab's 3 methods with dispersion agree on the sign, and span 0.29 eV, or 22% of r²SCAN+rVV10's value. RPBE, without dispersion, has the same sign as r²SCAN+rVV10.", "zero_point_term_to_add_eV": {"r²SCAN+rVV10": 0.15}}, {"quantity": "reaction energy before anything leaves", "definition": "The energy of the path's end less that of the reactants apart.", "eV": {"r²SCAN+rVV10": -1.57, "HSE06-D3(BJ)": -1.46, "rev-vdW-DF2": -1.68, "RPBE": -1.69}, "agreement": "The slab's 3 methods with dispersion agree on the sign, and span 0.22 eV, or 14% of r²SCAN+rVV10's value. RPBE, without dispersion, has the same sign as r²SCAN+rVV10.", "zero_point_term_to_add_eV": {"r²SCAN+rVV10": 0.18}}, {"quantity": "desorption energy of what leaves", "definition": "The energy of the products apart less that of the path's end. It includes the surface's relaxation afterwards, and no barrier to it was searched for.", "eV": {"r²SCAN+rVV10": 0.25, "HSE06-D3(BJ)": 0.37, "rev-vdW-DF2": 0.29, "RPBE": -0.17}, "agreement": "The slab's 3 methods with dispersion agree on the sign, and span 0.12 eV, or 48% of r²SCAN+rVV10's value. RPBE, without dispersion, has the opposite sign to r²SCAN+rVV10.", "zero_point_term_to_add_eV": {"r²SCAN+rVV10": -0.03}}], "notes": ["A separate search over sites and conformers found no product of this equation alone that lies more than 0.05 eV below this path's."], "states": {"about": "All of these are r²SCAN+rVV10's, unless a key names another method. An atom's number is its place in the cell, and a bonded neighbour is any atom within about 1.3 times the sum of the covalent radii, which at a saddle can be a mere contact. Energies count from the surface before the step, with any arriving gas far away. Stiff vibrations are the harmonic ones above 1300 cm⁻¹, of the atoms around the reacting bonds alone. An atom's moment is that within its Voronoi cell. A slab's gap and edges are those of the whole thin slab at its k-points, surface states and underside included, so they aren't the material's own. Those points omit Γ, so they can overstate even the slab's gap, and serve only to compare states. Where a molecule has no bound empty level, its LUMO is a state of its box. The dipole is the whole cell's, and is positive where its positive end is on top. Bader's charges are left out where their basins were doubtful, and on a slab with covalent bonds between like atoms, where their signs can mislead. Hirshfeld's are on another scale, and are usually several times smaller. ", "in_order": [{"state": "the surface before the step", "is": "a minimum", "lengths_Å": {"Si55–Si47": 2.35}, "stiff_vibrations_per_cm": [2081, 2163, 2194, 2209], "bonded_neighbours_Å": {"Si47": "Si55 2.35, Ge50 2.39, Ge39 2.40, Ge38 2.42", "Si55": "H81 1.48, H83 1.49, H79 1.49, Si47 2.35"}, "hirshfeld_charges_e": {"Si47": 0.02, "Si55": 0.19}, "gap_eV": {"r²SCAN+rVV10": 1.8, "HSE06-D3(BJ)": 2.21}, "band_edges_from_the_vacuum_eV": {"r²SCAN+rVV10": {"highest_filled": -5.1, "lowest_empty": -3.3}, "HSE06-D3(BJ)": {"highest_filled": -5.3, "lowest_empty": -3.1}}, "dipole_e_Å": -0.02}, {"state": "the arriving gas", "is": "an atom of H", "bonded_neighbours_Å": {"H85": "none"}, "hirshfeld_charges_e": {"H85": 0.0}, "moments_muB": {"molecule": 1.0, "H85": 1.0}}, {"state": "the path's start", "is": "no minimum, but the point from which DFT's free relaxation began, as the potential's search placed it", "energy_eV": -0.04, "lengths_Å": {"Si55–H85": 3.14, "Si55–Si47": 2.35}}, {"state": "the path's end", "is": "a minimum", "energy_eV": -1.57, "lengths_Å": {"Si55–H85": 1.48, "Si55–Si47": 3.83}, "stiff_vibrations_per_cm": [2086, 2214, 2223, 2229, 2230], "bonded_neighbours_Å": {"Si47": "Ge38 2.37, Ge50 2.39, Ge39 2.39", "Si55": "H83 1.48, H81 1.48, H85 1.48, H79 1.48", "H85": "Si55 1.48"}, "hirshfeld_charges_e": {"Si47": 0.04, "Si55": 0.27, "H85": -0.07}, "moments_muB": {"cell": 1.0, "Si47": 0.55}, "gap_eV": {"r²SCAN+rVV10": 0.84, "HSE06-D3(BJ)": 1.16}, "dipole_e_Å": 0.0}, {"state": "the surface after the step", "is": "a minimum", "stiff_vibrations_per_cm": [2092], "bonded_neighbours_Å": {"Si47": "Ge38 2.37, Ge50 2.39, Ge39 2.39"}, "hirshfeld_charges_e": {"Si47": 0.03}, "moments_muB": {"cell": 1.0, "Si47": 0.58}, "gap_eV": {"r²SCAN+rVV10": 0.86, "HSE06-D3(BJ)": 1.17}, "band_edges_from_the_vacuum_eV": {"r²SCAN+rVV10": {"highest_filled": -4.73, "lowest_empty": -3.87}, "HSE06-D3(BJ)": {"highest_filled": -4.92, "lowest_empty": -3.75}}, "dipole_e_Å": 0.0}, {"state": "the leaving gas", "is": "a molecule of SiH₄", "lengths_Å": {"Si55–H85": 1.48}, "stiff_vibrations_per_cm": [2231, 2241, 2242, 2242], "bonded_neighbours_Å": {"Si55": "H81 1.48, H85 1.48, H83 1.48, H79 1.48", "H85": "Si55 1.48"}, "hirshfeld_charges_e": {"Si55": 0.29, "H85": -0.07}, "homo_lumo_gap_eV": {"r²SCAN+rVV10": 8.73, "HSE06-D3(BJ)": 8.97}}]}, "structures": {"about": "Positions in Å of the reacting groups and the atoms that hold them, with the vacuum along +z. The minima and saddles are r²SCAN+rVV10's. The slab is periodic in its plane, so two bonded atoms may be printed a cell apart.", "the path's start": "Ge38 11.10 8.44 12.53; Ge39 8.28 11.03 12.62; Si47 9.62 9.62 14.03; Ge50 8.72 7.69 15.12; Si55 9.96 10.95 15.94; H79 8.70 10.72 16.71; H81 11.10 10.52 16.78; H83 10.05 12.41 15.68; H85 9.94 11.09 19.08", "the path's end": "Ge38 11.09 8.37 12.44; Ge39 8.32 11.06 12.64; Si47 9.71 9.60 13.93; Ge50 8.78 7.76 15.15; Si55 9.58 11.43 17.28; H79 8.46 11.17 16.34; H81 10.38 10.20 17.46; H83 10.43 12.51 16.74; H85 9.02 11.85 18.59"}, "run_times": ["search for the lowest product with the learned potential PET-MAD and D3(BJ), 3 runs (82 to 85 atoms): 66 to 214 s each on 16 vCPUs (AMD EPYC).", "r²SCAN+rVV10 relaxation in VASP, with the learned potential PET-MAD choosing the steps, 2 runs (80 to 82 atoms): 446 to 522 s each on 16 vCPUs (AMD EPYC).", "r²SCAN+rVV10 single point in VASP, after a rough start in RPBE, 12 runs (80 to 85 atoms): 211 to 839 s each on 32 vCPUs (AMD EPYC, Intel Xeon).", "r²SCAN+rVV10 relaxation of a molecule in VASP, with the learned potential PET-MAD choosing the steps, 4 runs (1 to 5 atoms): 75 to 112 s each on 8 vCPUs (AMD EPYC).", "r²SCAN+rVV10 single point of a molecule in VASP, after a rough start in RPBE, 4 runs (1 to 5 atoms): 89 to 146 s each on 8 vCPUs (AMD EPYC, Intel Xeon).", "r²SCAN+rVV10 relaxation in VASP, with the learned potential PET-MAD choosing the steps, 8 runs (80 to 85 atoms): 299 to 3,211 s each on 32 vCPUs (AMD EPYC, Intel Xeon).", "relaxations with the learned potential PET-MAD and D3(BJ) (84 atoms): 167 s on 8 vCPUs (AMD EPYC).", "search for the step's paths with the learned potential PET-MAD and D3(BJ) (85 atoms): 445 s on 16 vCPUs (AMD EPYC).", "starts for a second search with the learned potential PET-MAD and D3(BJ) (85 atoms): 163 s on 8 vCPUs (AMD EPYC).", "searches for saddles and their ends with a learned potential, and not DFT (85 atoms): 13 s on one shared H100.", "single points on a second search's paths with the learned potential PET-MAD and D3(BJ) (85 atoms): 54 s on 4 vCPUs (AMD EPYC).", "r²SCAN+rVV10 search for saddles and their ends in VASP, with the learned potential PET-MAD choosing the steps (85 atoms): 2,252 s on 32 vCPUs (Intel Xeon).", "first guesses at the step's saddles with the learned potential PET-MAD and D3(BJ) (85 atoms): 202 s on 16 vCPUs (AMD EPYC).", "relaxations with a learned potential, and not DFT (80 atoms): 6 s on one shared H100.", "checks of the proposed structures with the learned potential PET-MAD and D3(BJ) (85 atoms): 40 s on 8 vCPUs (AMD EPYC).", "rev-vdW-DF2 single point of a molecule in VASP, after a rough start in RPBE, 2 runs (1 to 5 atoms): 57 to 72 s each on 8 vCPUs (AMD EPYC, Intel Xeon).", "RPBE single point of a molecule in VASP, after a rough start in RPBE, 2 runs (1 to 5 atoms): 32 to 36 s each on 8 vCPUs (Intel Xeon).", "HSE06-D3(BJ) single point of a molecule in VASP, after a rough start in RPBE, 2 runs (1 to 5 atoms): 45 to 55 s each on 8 vCPUs (AMD EPYC, Intel Xeon).", "rev-vdW-DF2 single point in VASP, after a rough start in RPBE, 3 runs (80 to 85 atoms): 195 to 692 s each on 16 vCPUs (AMD EPYC, Intel Xeon).", "RPBE single point in VASP, after a rough start in RPBE, 3 runs (80 to 85 atoms): 165 to 610 s each on 16 vCPUs (AMD EPYC, Intel Xeon).", "HSE06-D3(BJ) single point in VASP, after a rough start in RPBE, 3 runs (80 to 85 atoms): 962 to 2,197 s each on 32 vCPUs (AMD EPYC).", "r²SCAN+rVV10 force constants by finite differences in VASP, 3 runs (80 to 85 atoms): 3,608 to 9,679 s each on 32 vCPUs (AMD EPYC, Intel Xeon).", "r²SCAN+rVV10 force constants by finite differences in VASP, 2 runs (1 to 5 atoms): 307 to 978 s each on 8 vCPUs (AMD EPYC, Intel Xeon)."]}